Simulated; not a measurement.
{"formula": "Sc11Pt4Au9", "space_group": "Cmmm", "property": "Bader charges", "method": {"name": "r²SCAN, with Bader's analysis of the density", "program": "our DFT code", "known_error": "In our tests on over 100 crystals, our DFT code's and VASP's mean charges of an element differed by 0.01 e in the median, and by about 0.3 e at most, in perchlorates, where our DFT code's match a calculation with all the electrons."}, "notes": ["Sites are numbered by element in the order of the structure's list, and are given only where an element's atoms differ by 0.05 e or more.", "A Bader charge is not an oxidation state: in a salt it's usually smaller, and in an alloy it also counts how the atoms share the space.", "Our own script averages the atoms' charges, and gives any maximum of the density on a bond between two like atoms of a non-metal or metalloid to those atoms.", "Electrons between the atoms, as in an electride, count as an atom's unless the density has a maximum there.", "The values leave out spin–orbit coupling."], "values": {"mean_charges_e": {"Sc": 1.66, "Pt": -1.52, "Au": -1.35}, "charges_of_unlike_sites_e": {"Sc1": 1.67, "Sc2": 1.68, "Sc3": 1.65, "Sc4": 1.69, "Sc5": 1.64, "Au1": -0.53, "Au2": -1.46, "Au3": -1.46}, "mean_basin_volumes_Å3": {"Sc": 10.7, "Pt": 24.1, "Au": 26.5}}, "structure": {"cell": {"a": 13.512, "b": 20.245, "c": 3.31}, "sites": [["Sc", "2a", 0, 0, 0], ["Sc", "4g", 0.2753, 0, 0], ["Sc", "4i", 0, 0.1692, 0], ["Sc", "4i", 0, 0.3637, 0], ["Sc", "8p", 0.2413, 0.1716, 0], ["Pt", "8q", 0.1524, 0.4034, 0.5], ["Au", "2c", 0.5, 0, 0.5], ["Au", "8q", 0.11, 0.2595, 0.5], ["Au", "8q", 0.1267, 0.0787, 0.5]], "relaxed_in": "r²SCAN", "starting_structure": "a calculated one from the Alexandria database"}, "ground_state": {"method": "r²SCAN", "program": "our DFT code", "energy_above_hull_meV_per_atom": 33, "magnetic_order": "none"}, "run_times": {"this_property": ["Our DFT code, r²SCAN single point with Bader charges (24 atoms, 192 k-points): 35 s on 16 vCPUs (Intel Xeon)."]}}